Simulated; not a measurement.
{"formula": "HfGeO4", "space_group": "I4_1/a", "property": "point defect", "of": {"defect": "F on O's site"}, "method": {"name": "HSE06 supercell at one k-point, with the atoms relaxed from where r²SCAN left them after a search in PBEsol, and corrected for its size, with r²SCAN's changes of energy in a larger supercell of 192 atoms", "program": "VASP 6.6.1, with our DFT code for the band gap and the permittivities, and pydefect 0.10.1 for the correction", "known_error": "Twenty donors' levels were 0.13 eV from measured ones on average, but the eight deeper than 0.1 eV were 0.3 off and the worst 1.2; those tests had no larger supercell and no relaxation in the hybrid."}, "notes": ["Charges from +1 to −1 were calculated, in a supercell of 96 atoms whose images lie 9.7 Å apart. There, at one mean-value k-point, away from Γ, VASP relaxed 13 defect structures with PBEsol, and then, with r²SCAN, the best at each charge that the defect held. A relaxation stops, often at its first step in the second functional, once it is predicted to gain under 4 meV more in the first or 8 meV in the second, and that gain is counted. One that runs out of steps may have up to 50 meV left. The size correction (after Kumagai and Oba) uses a static permittivity of 13.9 to 17.3 by axis.", "Only the nearest neighbours are listed, so longer bonds may be left out.", "The remaining notes are on the crystal's structure and ground state.", "The gap in r²SCAN is typically 20 to 30% too narrow, by our tests."], "caution": "Some of these results are doubtful; see the notes after them.", "structure": {"origin_choice": 2, "cell": {"a": 4.854, "c": 10.52}, "sites": [["Hf", "4a", 0, 0.25, 0.125], ["Ge", "4b", 0, 0.25, 0.625], ["O", "16f", 0.1725, 0.0183, 0.2933]], "relaxed_in": "r²SCAN", "starting_structure": "a measured one from the Crystallography Open Database"}, "values": {"host_band_gap_eV": 6.24, "stable_charges": [1, -1], "transition_levels": [{"charges": "+1/-1", "above_valence_band_eV": 4.66, "below_conduction_band_eV": 1.59}]}, "ground_state": {"method": "r²SCAN", "program": "our DFT code", "energy_above_hull_meV_per_atom": 0, "magnetic_order": "none"}, "notes_on_the_results": {"notes": ["VASP then relaxed the perfect cell and three of the defect's structures in HSE06, on the same lattice. The perfect cell's atoms hardly moved. The valence-band top is the perfect cell's highest level, moved by r²SCAN's step from its k-point to the true top. The gap of 6.24 eV is HSE06's by our DFT code on r²SCAN's structure, plus the 0.03 eV by which relaxing widened it at the cell's k-point. These values leave out spin–orbit coupling, which hardly changes the ground state's gap.", "With r²SCAN, VASP also relaxed the states that are stable or nearly so in a larger supercell, of 192 atoms whose images lie 13.7 Å apart, and corrected them likewise. That changed their energies by +0.02 eV at +1, −0.01 eV at 0 and −0.07 eV at −1. HSE06 wasn't run in that cell, and its energies at those charges are given the same changes.", "As the Fermi level rises through the gap, the defect's charge goes from +1 to −1. (+1/−1) lies 4.66 eV above the valence-band top and 1.59 eV below the conduction-band bottom. It takes more than one electron at once (negative U), and there the charge 0 lies 0.21 eV higher.", "Counting from the valence-band top, the study from r²SCAN's energies, in HSE06's gap of 6.21 eV on r²SCAN's structure, has (+1/−1) at 4.62 eV.", "At a charge of +1, it has 1 Ge at 2.01 Å and 2 Hf at 2.23 to 2.49 Å, where O had 1 Ge at 1.77 Å and 2 Hf at 2.13 to 2.26 Å. At a charge of −1, it has 2 Hf at 2.03 to 2.10 Å, 1 O at 2.23 Å and 1 Ge at 2.28 Å, where O had 1 Ge at 1.77 Å and 2 Hf at 2.13 to 2.26 Å, and lies 0.5 Å off the site.", "The defect's own relaxation in HSE06 gained 0.01 eV at +1, 0.01 eV at 0 and 0.01 eV at −1.", "The following capture's numbers are only for information, and aren't settled, since one of its two states isn't counted as stable. At a charge of −1 the defect can capture a hole from the valence-band top, which frees 4.44 eV. The atoms then move, by 3.4 amu^½ Å in mass-weighted distance, and give 1.40 eV to phonons, so the emission peaks at 3.05 eV. Of that relaxation, 0.30 eV is the correction for the cell's size, mostly for the ions' polarisation beyond it. The motion and its forces are only those within the cell. By the forces that set off that motion, the phonons' mean energy is 69 meV, and so the Huang–Rhys factor is 20. That makes the band 0.73 eV wide at half its height in the cold, and 0.78 eV at 300 K. The two states' parabolas cross 1.7 eV up, which is the classical barrier to capture without light. Any error in HSE06's gap passes into these energies. This capture is at the level (0/−1), 4.44 eV above the valence-band top and 1.80 eV below the conduction-band bottom. That isn't among the levels above, since the state at a charge of 0 misses being stable by 0.21 eV where it comes nearest. In that state, with one unpaired electron and 45% of the atoms' spin on one Ge, it has 2 Hf at 2.07 to 2.20 Å, 1 Ge at 2.31 Å and 2 O at 2.35 to 2.53 Å, where O had 1 Ge at 1.77 Å, 2 Hf at 2.13 to 2.26 Å and 2 O at 2.55 to 2.59 Å.", "HSE06 often makes so wide a gap too narrow, by a few tenths of an eV or, in the widest, by over 2 eV, so levels may lie further from one edge or both than is given, and one just inside the true gap may be missed."]}, "run_times": {"this_property": ["Our DFT code, r²SCAN single point (12 atoms, 75 k-points): 5 s on 4 vCPUs (Intel Xeon 6975P-C).", "Our DFT code, HSE06 single point with band energies (12 atoms, 4×4×4 k-mesh, bands at 2 k-points): 31 s on 16 vCPUs (AMD EPYC).", "Our DFT code, r²SCAN single point with band energies (12 atoms, 147 k-points, bands at 4 k-points): 5 s on 4 vCPUs (Intel Xeon 6975P-C).", "Our DFT code, r²SCAN DFPT Γ-point phonons, permittivity and Born charges with their ground state (12 atoms, 75 k-points, further k-points of its own for the field's response): 48 s on 4 vCPUs (Intel Xeon 6975P-C).", "pydefect, finite-size charge corrections, 17 runs: 2 to 3 s each on 4 vCPUs, summing to 36 s.", "Its runs, timed or not, include those on the perfect crystal, and the semilocal search for the defect's structures."]}}